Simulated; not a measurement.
{"series": "on several surfaces: first GaMe₃ binds at X–H and loses Me as CH₄; and in this step the grafted group loses Me as CH₄ to another X–H", "what_changes": "the surface", "about": "These values are gathered from the members' own records, and the series may have further members that aren't given here. A pair of members is compared in the methods that have both. The methods disagree on it if two put it in opposite orders, each by more than any stated margin, and it's otherwise too close to tell if one is within that margin. Signs are counted likewise. A percentage is null where the mean size is within the margin. Agreement between methods doesn't show that they're right.", "quantities": [{"quantity": "the barrier from the lowest earlier minimum on the surface to the saddle, in eV", "methods_and_checks": [{"for": ["Si(100)-(2×1), with one OH and one H on each dimer, and every OH on the same side of the row", "α-cristobalite SiO₂(101) with 4.9 single silanols per nm²", "β-Si₃N₄(0001) with 6.0 NH₂ and 6.0 NH per nm²"], "about": "Plane-wave PAW DFT on slabs in VASP 6.6.1, with no zero-point terms. A learned potential proposed the structures, r²SCAN+rVV10 converged them, and any other method is a single point on those. This sort of step missed our check against measurements. Against 4 measured apparent activation energies, of silanes with silica's OH and of water with Al–CH₃, with zero-point terms added, r²SCAN+rVV10 was off by 0.27 eV on average (31% of their mean size), and too low in 2. On the same structures the error was 0.26 eV (30%) in HSE06-D3(BJ), 0.28 eV (33%) in rev-vdW-DF2, 0.48 eV (56%) in RPBE. Of 5 differences over 0.3 eV between those cases, r²SCAN+rVV10 had the right sign in 3, and was off by 0.45 eV (55%) on average. One reference was measured in supercritical CO₂, and one is our slope through two measured rates. No barrier of a metal precursor, or on a nitride, was checked. As a rough test of energies, one molecule's ligand exchanges in r²SCAN+rVV10 released this share of a whole cycle's measured heat, which includes the film's condensation: 72% for Al₂O₃. These checks, and any counts of repeated searches, are from calculations in our DFT code, another code. On our DFT code's structures for 81 cases, VASP's barriers and energies differed from that code's by a mean 0.016 eV in r²SCAN+rVV10 (1.4% of their mean size), by 0.009 eV or less in HSE06-D3(BJ) and RPBE (under 1%), and by 0.031 eV in rev-vdW-DF2 (3%). In the 38 quickest of 64 cases that were repeated whole, r²SCAN+rVV10's values differed by a median 0.013 eV (1%). But three of those searches ended with another path or site, and had values up to fourfold, or 1.5 eV, apart. RPBE has no dispersion term, so can put a state that dispersion binds, as it does a large adsorbed molecule, far too high. The methods' agreement is therefore also counted without it. A value “on a cluster” is a hybrid's on the slab, corrected to the named method on a cluster that is cut from it, and so isn't independent of that hybrid's."}, {"for": ["hydroxylated monoclinic HfO₂(-111), with 2.3 terminal OH and 2.3 bridging OH per nm²", "hydroxylated monoclinic HfO₂(001), with 7.6 bridging OH per nm²"], "about": "Plane-wave PAW DFT on slabs in VASP 6.6.1, with no zero-point terms. A learned potential proposed the structures, r²SCAN+rVV10 converged them, and any other method is a single point on those. This sort of step missed our check against measurements. Against 4 measured apparent activation energies, of silanes with silica's OH and of water with Al–CH₃, with zero-point terms added, r²SCAN+rVV10 was off by 0.27 eV on average (31% of their mean size), and too low in 2. On the same structures the error was 0.26 eV (30%) in HSE06-D3(BJ), 0.28 eV (33%) in rev-vdW-DF2, 0.48 eV (56%) in RPBE. Of 5 differences over 0.3 eV between those cases, r²SCAN+rVV10 had the right sign in 3, and was off by 0.45 eV (55%) on average. One reference was measured in supercritical CO₂, and one is our slope through two measured rates. No barrier of a metal precursor, or on a nitride, was checked. As a rough test of energies, one molecule's ligand exchanges in r²SCAN+rVV10 released this share of a whole cycle's measured heat, which includes the film's condensation: 72% for Al₂O₃. These checks, and any counts of repeated searches, are from calculations in our DFT code, another code. On our DFT code's structures for 81 cases, VASP's barriers and energies differed from that code's by a mean 0.016 eV in r²SCAN+rVV10 (1.4% of their mean size), by 0.009 eV or less in HSE06-D3(BJ) and RPBE (under 1%), and by 0.031 eV in rev-vdW-DF2 (3%). In the 38 quickest of 64 cases that were repeated whole, r²SCAN+rVV10's values differed by a median 0.013 eV (1%). But three of those searches ended with another path or site, and had values up to fourfold, or 1.5 eV, apart. RPBE has no dispersion term, so can put a state that dispersion binds, as it does a large adsorbed molecule, far too high. The methods' agreement is therefore also counted without it."}], "members": [{"member": "Si(100)-(2×1), with one OH and one H on each dimer, and every OH on the same side of the row", "r²SCAN+rVV10": 1.07, "CCSD(T) on a cluster": 1.28, "HSE06-D3(BJ)": 1.13, "rev-vdW-DF2": 1.05, "RPBE": 1.13, "ωB97M-V on a cluster": 1.27}, {"member": "hydroxylated monoclinic HfO₂(-111), with 2.3 terminal OH and 2.3 bridging OH per nm²", "r²SCAN+rVV10": 1.65, "HSE06-D3(BJ)": 1.71, "rev-vdW-DF2": 1.55, "RPBE": 1.54}, {"member": "hydroxylated monoclinic HfO₂(001), with 7.6 bridging OH per nm²", "note": "Its own record lists a doubt. Its step draws two distant sites together, and its energies may be far lower at a closer pair.", "r²SCAN+rVV10": 1.58, "HSE06-D3(BJ)": 1.65, "rev-vdW-DF2": 1.51, "RPBE": 1.46}, {"member": "α-cristobalite SiO₂(101) with 4.9 single silanols per nm²", "r²SCAN+rVV10": 1.09, "CCSD(T) on a cluster": 1.24, "HSE06-D3(BJ)": 1.09, "rev-vdW-DF2": 1.1, "RPBE": 1.04, "ωB97M-V on a cluster": 1.23}, {"member": "β-Si₃N₄(0001) with 6.0 NH₂ and 6.0 NH per nm²", "note": "Its own record lists a doubt. Its step draws two distant sites together, and its energies may be far lower at a closer pair.", "r²SCAN+rVV10": 1.35, "HSE06-D3(BJ)": 1.42, "rev-vdW-DF2": 1.29, "RPBE": 1.22, "ωB97M-V on a cluster": 1.55}], "agreement": {"margin": 0.03, "all methods but CCSD(T) on a cluster and RPBE and ωB97M-V on a cluster": {"on_each_member's_sign": {"agree": 5, "disagree": 0}, "on_each_pair's_order": {"agree": 9, "disagree": 1}}, "all methods": {"on_each_member's_sign": {"agree": 5, "disagree": 0}, "on_each_pair's_order": {"agree": 9, "disagree": 1}}, "HSE06-D3(BJ) against r²SCAN+rVV10": {"on_each_member's_sign": {"agree": 5, "disagree": 0}, "on_each_pair's_order": {"agree": 9, "disagree": 0, "too_close_to_tell": 1}, "mean_difference": 0.052, "mean_absolute_difference_as_percent_of_the_mean_size": 3.9, "mean_absolute_difference_in_changes_between_members_as_percent_of_their_mean_size": 9.1}, "rev-vdW-DF2 against r²SCAN+rVV10": {"on_each_member's_sign": {"agree": 5, "disagree": 0}, "on_each_pair's_order": {"agree": 9, "disagree": 0, "too_close_to_tell": 1}, "mean_difference": -0.048, "mean_absolute_difference_as_percent_of_the_mean_size": 3.9, "mean_absolute_difference_in_changes_between_members_as_percent_of_their_mean_size": 16.4}, "RPBE against r²SCAN+rVV10": {"on_each_member's_sign": {"agree": 5, "disagree": 0}, "on_each_pair's_order": {"agree": 9, "disagree": 0, "too_close_to_tell": 1}, "mean_difference": -0.07, "mean_absolute_difference_as_percent_of_the_mean_size": 7.0, "mean_absolute_difference_in_changes_between_members_as_percent_of_their_mean_size": 27.3}, "ωB97M-V on a cluster against r²SCAN+rVV10": {"on_each_member's_sign": {"agree": 3, "disagree": 0}, "on_each_pair's_order": {"agree": 2, "disagree": 0, "too_close_to_tell": 1}, "mean_difference": 0.18, "mean_absolute_difference_as_percent_of_the_mean_size": 15.4, "mean_absolute_difference_in_changes_between_members_as_percent_of_their_mean_size": 21.4}, "CCSD(T) on a cluster against r²SCAN+rVV10": {"on_each_member's_sign": {"agree": 2, "disagree": 0}, "on_each_pair's_order": {"agree": 0, "disagree": 0, "too_close_to_tell": 1}, "mean_difference": 0.18, "mean_absolute_difference_as_percent_of_the_mean_size": 16.7, "mean_absolute_difference_in_changes_between_members_as_percent_of_their_mean_size": null}}}, {"quantity": "the largest rise on the whole way from the reactants to the products, any desorption included, in eV", "methods_and_checks": [{"for": ["Si(100)-(2×1), with one OH and one H on each dimer, and every OH on the same side of the row", "α-cristobalite SiO₂(101) with 4.9 single silanols per nm²", "β-Si₃N₄(0001) with 6.0 NH₂ and 6.0 NH per nm²"], "about": "Plane-wave PAW DFT on slabs in VASP 6.6.1, with no zero-point terms. A learned potential proposed the structures, r²SCAN+rVV10 converged them, and any other method is a single point on those. This sort of step missed our check against measurements. Against 4 measured apparent activation energies, of silanes with silica's OH and of water with Al–CH₃, with zero-point terms added, r²SCAN+rVV10 was off by 0.27 eV on average (31% of their mean size), and too low in 2. On the same structures the error was 0.26 eV (30%) in HSE06-D3(BJ), 0.28 eV (33%) in rev-vdW-DF2, 0.48 eV (56%) in RPBE. Of 5 differences over 0.3 eV between those cases, r²SCAN+rVV10 had the right sign in 3, and was off by 0.45 eV (55%) on average. One reference was measured in supercritical CO₂, and one is our slope through two measured rates. No barrier of a metal precursor, or on a nitride, was checked. As a rough test of energies, one molecule's ligand exchanges in r²SCAN+rVV10 released this share of a whole cycle's measured heat, which includes the film's condensation: 72% for Al₂O₃. These checks, and any counts of repeated searches, are from calculations in our DFT code, another code. On our DFT code's structures for 81 cases, VASP's barriers and energies differed from that code's by a mean 0.016 eV in r²SCAN+rVV10 (1.4% of their mean size), by 0.009 eV or less in HSE06-D3(BJ) and RPBE (under 1%), and by 0.031 eV in rev-vdW-DF2 (3%). In the 38 quickest of 64 cases that were repeated whole, r²SCAN+rVV10's values differed by a median 0.013 eV (1%). But three of those searches ended with another path or site, and had values up to fourfold, or 1.5 eV, apart. RPBE has no dispersion term, so can put a state that dispersion binds, as it does a large adsorbed molecule, far too high. The methods' agreement is therefore also counted without it. A value “on a cluster” is a hybrid's on the slab, corrected to the named method on a cluster that is cut from it, and so isn't independent of that hybrid's."}, {"for": ["hydroxylated monoclinic HfO₂(-111), with 2.3 terminal OH and 2.3 bridging OH per nm²", "hydroxylated monoclinic HfO₂(001), with 7.6 bridging OH per nm²"], "about": "Plane-wave PAW DFT on slabs in VASP 6.6.1, with no zero-point terms. A learned potential proposed the structures, r²SCAN+rVV10 converged them, and any other method is a single point on those. This sort of step missed our check against measurements. Against 4 measured apparent activation energies, of silanes with silica's OH and of water with Al–CH₃, with zero-point terms added, r²SCAN+rVV10 was off by 0.27 eV on average (31% of their mean size), and too low in 2. On the same structures the error was 0.26 eV (30%) in HSE06-D3(BJ), 0.28 eV (33%) in rev-vdW-DF2, 0.48 eV (56%) in RPBE. Of 5 differences over 0.3 eV between those cases, r²SCAN+rVV10 had the right sign in 3, and was off by 0.45 eV (55%) on average. One reference was measured in supercritical CO₂, and one is our slope through two measured rates. No barrier of a metal precursor, or on a nitride, was checked. As a rough test of energies, one molecule's ligand exchanges in r²SCAN+rVV10 released this share of a whole cycle's measured heat, which includes the film's condensation: 72% for Al₂O₃. These checks, and any counts of repeated searches, are from calculations in our DFT code, another code. On our DFT code's structures for 81 cases, VASP's barriers and energies differed from that code's by a mean 0.016 eV in r²SCAN+rVV10 (1.4% of their mean size), by 0.009 eV or less in HSE06-D3(BJ) and RPBE (under 1%), and by 0.031 eV in rev-vdW-DF2 (3%). In the 38 quickest of 64 cases that were repeated whole, r²SCAN+rVV10's values differed by a median 0.013 eV (1%). But three of those searches ended with another path or site, and had values up to fourfold, or 1.5 eV, apart. RPBE has no dispersion term, so can put a state that dispersion binds, as it does a large adsorbed molecule, far too high. The methods' agreement is therefore also counted without it."}], "members": [{"member": "Si(100)-(2×1), with one OH and one H on each dimer, and every OH on the same side of the row", "r²SCAN+rVV10": 1.07, "CCSD(T) on a cluster": 1.28, "HSE06-D3(BJ)": 1.13, "rev-vdW-DF2": 1.05, "RPBE": 1.13, "ωB97M-V on a cluster": 1.27}, {"member": "hydroxylated monoclinic HfO₂(-111), with 2.3 terminal OH and 2.3 bridging OH per nm²", "r²SCAN+rVV10": 1.65, "HSE06-D3(BJ)": 1.71, "rev-vdW-DF2": 1.55, "RPBE": 1.54}, {"member": "hydroxylated monoclinic HfO₂(001), with 7.6 bridging OH per nm²", "note": "Its own record lists a doubt. Its step draws two distant sites together, and its energies may be far lower at a closer pair.", "r²SCAN+rVV10": 1.58, "HSE06-D3(BJ)": 1.65, "rev-vdW-DF2": 1.51, "RPBE": 1.46}, {"member": "α-cristobalite SiO₂(101) with 4.9 single silanols per nm²", "r²SCAN+rVV10": 1.09, "CCSD(T) on a cluster": 1.24, "HSE06-D3(BJ)": 1.09, "rev-vdW-DF2": 1.1, "RPBE": 1.04, "ωB97M-V on a cluster": 1.23}, {"member": "β-Si₃N₄(0001) with 6.0 NH₂ and 6.0 NH per nm²", "note": "Its own record lists a doubt. Its step draws two distant sites together, and its energies may be far lower at a closer pair.", "r²SCAN+rVV10": 1.35, "HSE06-D3(BJ)": 1.42, "rev-vdW-DF2": 1.29, "RPBE": 1.22, "ωB97M-V on a cluster": 1.55}], "agreement": {"margin": 0.03, "all methods but CCSD(T) on a cluster and RPBE and ωB97M-V on a cluster": {"on_each_member's_sign": {"agree": 5, "disagree": 0}, "on_each_pair's_order": {"agree": 9, "disagree": 1}}, "all methods": {"on_each_member's_sign": {"agree": 5, "disagree": 0}, "on_each_pair's_order": {"agree": 9, "disagree": 1}}, "HSE06-D3(BJ) against r²SCAN+rVV10": {"on_each_member's_sign": {"agree": 5, "disagree": 0}, "on_each_pair's_order": {"agree": 9, "disagree": 0, "too_close_to_tell": 1}, "mean_difference": 0.052, "mean_absolute_difference_as_percent_of_the_mean_size": 3.9, "mean_absolute_difference_in_changes_between_members_as_percent_of_their_mean_size": 9.1}, "rev-vdW-DF2 against r²SCAN+rVV10": {"on_each_member's_sign": {"agree": 5, "disagree": 0}, "on_each_pair's_order": {"agree": 9, "disagree": 0, "too_close_to_tell": 1}, "mean_difference": -0.048, "mean_absolute_difference_as_percent_of_the_mean_size": 3.9, "mean_absolute_difference_in_changes_between_members_as_percent_of_their_mean_size": 16.4}, "RPBE against r²SCAN+rVV10": {"on_each_member's_sign": {"agree": 5, "disagree": 0}, "on_each_pair's_order": {"agree": 9, "disagree": 0, "too_close_to_tell": 1}, "mean_difference": -0.07, "mean_absolute_difference_as_percent_of_the_mean_size": 7.0, "mean_absolute_difference_in_changes_between_members_as_percent_of_their_mean_size": 27.3}, "ωB97M-V on a cluster against r²SCAN+rVV10": {"on_each_member's_sign": {"agree": 3, "disagree": 0}, "on_each_pair's_order": {"agree": 2, "disagree": 0, "too_close_to_tell": 1}, "mean_difference": 0.18, "mean_absolute_difference_as_percent_of_the_mean_size": 15.4, "mean_absolute_difference_in_changes_between_members_as_percent_of_their_mean_size": 21.4}, "CCSD(T) on a cluster against r²SCAN+rVV10": {"on_each_member's_sign": {"agree": 2, "disagree": 0}, "on_each_pair's_order": {"agree": 0, "disagree": 0, "too_close_to_tell": 1}, "mean_difference": 0.18, "mean_absolute_difference_as_percent_of_the_mean_size": 16.7, "mean_absolute_difference_in_changes_between_members_as_percent_of_their_mean_size": null}}}, {"quantity": "the reaction energy, in eV", "methods_and_checks": [{"for": ["Si(100)-(2×1), with one OH and one H on each dimer, and every OH on the same side of the row", "α-cristobalite SiO₂(101) with 4.9 single silanols per nm²", "β-Si₃N₄(0001) with 6.0 NH₂ and 6.0 NH per nm²"], "about": "Plane-wave PAW DFT on slabs in VASP 6.6.1, with no zero-point terms. A learned potential proposed the structures, r²SCAN+rVV10 converged them, and any other method is a single point on those. This sort of step missed our check against measurements. Against 4 measured apparent activation energies, of silanes with silica's OH and of water with Al–CH₃, with zero-point terms added, r²SCAN+rVV10 was off by 0.27 eV on average (31% of their mean size), and too low in 2. On the same structures the error was 0.26 eV (30%) in HSE06-D3(BJ), 0.28 eV (33%) in rev-vdW-DF2, 0.48 eV (56%) in RPBE. Of 5 differences over 0.3 eV between those cases, r²SCAN+rVV10 had the right sign in 3, and was off by 0.45 eV (55%) on average. One reference was measured in supercritical CO₂, and one is our slope through two measured rates. No barrier of a metal precursor, or on a nitride, was checked. As a rough test of energies, one molecule's ligand exchanges in r²SCAN+rVV10 released this share of a whole cycle's measured heat, which includes the film's condensation: 72% for Al₂O₃. These checks, and any counts of repeated searches, are from calculations in our DFT code, another code. On our DFT code's structures for 81 cases, VASP's barriers and energies differed from that code's by a mean 0.016 eV in r²SCAN+rVV10 (1.4% of their mean size), by 0.009 eV or less in HSE06-D3(BJ) and RPBE (under 1%), and by 0.031 eV in rev-vdW-DF2 (3%). In the 38 quickest of 64 cases that were repeated whole, r²SCAN+rVV10's values differed by a median 0.013 eV (1%). But three of those searches ended with another path or site, and had values up to fourfold, or 1.5 eV, apart. RPBE has no dispersion term, so can put a state that dispersion binds, as it does a large adsorbed molecule, far too high. The methods' agreement is therefore also counted without it. A value “on a cluster” is a hybrid's on the slab, corrected to the named method on a cluster that is cut from it, and so isn't independent of that hybrid's."}, {"for": ["hydroxylated monoclinic HfO₂(-111), with 2.3 terminal OH and 2.3 bridging OH per nm²", "hydroxylated monoclinic HfO₂(001), with 7.6 bridging OH per nm²"], "about": "Plane-wave PAW DFT on slabs in VASP 6.6.1, with no zero-point terms. A learned potential proposed the structures, r²SCAN+rVV10 converged them, and any other method is a single point on those. This sort of step missed our check against measurements. Against 4 measured apparent activation energies, of silanes with silica's OH and of water with Al–CH₃, with zero-point terms added, r²SCAN+rVV10 was off by 0.27 eV on average (31% of their mean size), and too low in 2. On the same structures the error was 0.26 eV (30%) in HSE06-D3(BJ), 0.28 eV (33%) in rev-vdW-DF2, 0.48 eV (56%) in RPBE. Of 5 differences over 0.3 eV between those cases, r²SCAN+rVV10 had the right sign in 3, and was off by 0.45 eV (55%) on average. One reference was measured in supercritical CO₂, and one is our slope through two measured rates. No barrier of a metal precursor, or on a nitride, was checked. As a rough test of energies, one molecule's ligand exchanges in r²SCAN+rVV10 released this share of a whole cycle's measured heat, which includes the film's condensation: 72% for Al₂O₃. These checks, and any counts of repeated searches, are from calculations in our DFT code, another code. On our DFT code's structures for 81 cases, VASP's barriers and energies differed from that code's by a mean 0.016 eV in r²SCAN+rVV10 (1.4% of their mean size), by 0.009 eV or less in HSE06-D3(BJ) and RPBE (under 1%), and by 0.031 eV in rev-vdW-DF2 (3%). In the 38 quickest of 64 cases that were repeated whole, r²SCAN+rVV10's values differed by a median 0.013 eV (1%). But three of those searches ended with another path or site, and had values up to fourfold, or 1.5 eV, apart. RPBE has no dispersion term, so can put a state that dispersion binds, as it does a large adsorbed molecule, far too high. The methods' agreement is therefore also counted without it."}], "members": [{"member": "Si(100)-(2×1), with one OH and one H on each dimer, and every OH on the same side of the row", "r²SCAN+rVV10": -0.12, "CCSD(T) on a cluster": -0.15, "HSE06-D3(BJ)": -0.09, "rev-vdW-DF2": -0.18, "RPBE": -0.51, "ωB97M-V on a cluster": -0.09}, {"member": "hydroxylated monoclinic HfO₂(-111), with 2.3 terminal OH and 2.3 bridging OH per nm²", "r²SCAN+rVV10": 0.65, "HSE06-D3(BJ)": 0.7, "rev-vdW-DF2": 0.47, "RPBE": 0.01}, {"member": "hydroxylated monoclinic HfO₂(001), with 7.6 bridging OH per nm²", "note": "Its own record lists a doubt. Its step draws two distant sites together, and its energies may be far lower at a closer pair.", "r²SCAN+rVV10": -0.32, "HSE06-D3(BJ)": -0.26, "rev-vdW-DF2": -0.36, "RPBE": -0.79}, {"member": "α-cristobalite SiO₂(101) with 4.9 single silanols per nm²", "r²SCAN+rVV10": -0.26, "HSE06-D3(BJ)": -0.25, "rev-vdW-DF2": -0.28, "RPBE": -0.59}, {"member": "β-Si₃N₄(0001) with 6.0 NH₂ and 6.0 NH per nm²", "note": "Its own record lists a doubt. Its step draws two distant sites together, and its energies may be far lower at a closer pair.", "r²SCAN+rVV10": -0.44, "HSE06-D3(BJ)": -0.44, "rev-vdW-DF2": -0.53, "RPBE": -1.23, "ωB97M-V on a cluster": -0.44}], "agreement": {"margin": 0.03, "all methods but CCSD(T) on a cluster and RPBE and ωB97M-V on a cluster": {"on_each_member's_sign": {"agree": 5, "disagree": 0}, "on_each_pair's_order": {"agree": 9, "disagree": 0, "too_close_to_tell": 1}}, "all methods": {"on_each_member's_sign": {"agree": 4, "disagree": 0, "too_close_to_tell": 1}, "on_each_pair's_order": {"agree": 9, "disagree": 0, "too_close_to_tell": 1}}, "HSE06-D3(BJ) against r²SCAN+rVV10": {"on_each_member's_sign": {"agree": 5, "disagree": 0}, "on_each_pair's_order": {"agree": 9, "disagree": 0, "too_close_to_tell": 1}, "mean_difference": 0.03, "mean_absolute_difference_as_percent_of_the_mean_size": 8.4, "mean_absolute_difference_in_changes_between_members_as_percent_of_their_mean_size": 6.7}, "rev-vdW-DF2 against r²SCAN+rVV10": {"on_each_member's_sign": {"agree": 5, "disagree": 0}, "on_each_pair's_order": {"agree": 10, "disagree": 0}, "mean_difference": -0.078, "mean_absolute_difference_as_percent_of_the_mean_size": 21.8, "mean_absolute_difference_in_changes_between_members_as_percent_of_their_mean_size": 15.5}, "RPBE against r²SCAN+rVV10": {"on_each_member's_sign": {"agree": 4, "disagree": 0, "too_close_to_tell": 1}, "on_each_pair's_order": {"agree": 10, "disagree": 0}, "mean_difference": -0.524, "mean_absolute_difference_as_percent_of_the_mean_size": 146.4, "mean_absolute_difference_in_changes_between_members_as_percent_of_their_mean_size": 49.2}, "ωB97M-V on a cluster against r²SCAN+rVV10": {"on_each_member's_sign": {"agree": 2, "disagree": 0}, "on_each_pair's_order": {"agree": 1, "disagree": 0}, "mean_difference": 0.015, "mean_absolute_difference_as_percent_of_the_mean_size": 5.4, "mean_absolute_difference_in_changes_between_members_as_percent_of_their_mean_size": 9.4}}}]}